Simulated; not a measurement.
{"formula": "CsLiSrCl4", "space_group": "P2_1/m", "property": "spin–orbit splittings at the band edges", "method": {"name": "r²SCAN with spin–orbit coupling", "program": "dft", "known_error": "In our tests on 11 semiconductors with no atom heavier than tellurium, r²SCAN's split-off energies were typically 5% under the measured ones (in Carrier and Wei, arXiv:cond-mat/0403409), while its gaps are usually too narrow, and its spin splittings have had only one test against measurement (Sakano et al., arXiv:1205.3005)."}, "notes": ["The bands, and so the gap, were made self-consistent with spin–orbit coupling, with no atom moved.", "The crystal has an inversion, which with time reversal keeps every level twofold, so no band's spins are split.", "The remaining notes are on the crystal's structure and ground state.", "The gap of a halide in r²SCAN+rVV10 is typically 25 to 35% too narrow, by our tests."], "values": {"r²SCAN_gap_without_the_coupling_eV": 5.89, "r²SCAN_gap_with_the_coupling_eV": 5.88, "valence_top_at": "Γ", "conduction_bottom_at": "Γ", "valence_spin_splitting_meV": 0, "valence_spin_splitting_coefficient_α_eV_Å": 0, "conduction_spin_splitting_meV": 0, "conduction_spin_splitting_coefficient_α_eV_Å": 0}, "structure": {"cell": {"a": 6.636, "b": 6.883, "c": 9.343, "beta": 110.74}, "sites": [["Cs", "2e", 0.2382, 0.25, 0.4377], ["Li", "2e", 0.7099, 0.25, 0.8154], ["Sr", "2e", 0.2731, 0.25, 0.95], ["Cl", "2e", 0.9059, 0.25, 0.6584], ["Cl", "2e", 0.9265, 0.25, 0.0679], ["Cl", "4f", 0.4753, -0.005, 0.7878]], "relaxed_in": "r²SCAN+rVV10", "starting_structure": "a calculated one from the Alexandria database"}, "ground_state": {"method": "r²SCAN+rVV10", "program": "dft", "energy_above_hull_meV_per_atom": 28, "magnetic_order": "none"}, "notes_on_the_results": {"notes": ["Without the coupling, neither edge is a threefold level that lies clear of the other bands, so no split-off energy is given."]}, "run_times": {"this_property": ["r²SCAN single point, 2 runs (14 atoms): 15 s (24 k-points) and 21 s (96 k-points) on 4 vCPUs (Intel Xeon).", "r²SCAN single point with band energies (14 atoms, 24 k-points, bands at 84 k-points): 12 s on 16 vCPUs (Intel Xeon).", "r²SCAN single point with band energies (14 atoms, 24 k-points, bands at 22 k-points): 15 s on 4 vCPUs (Intel Xeon).", "r²SCAN+SOC single point with band energies (14 atoms, 24 k-points, with a search for the band edges over many further k-points): 24 s on 16 vCPUs (Intel Xeon).", "Together these used 13 vCPU-minutes."]}}